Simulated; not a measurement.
{"formula": "Ca3ScMg4", "space_group": "P4/mmm", "property": "plasma frequency and Fermi velocity", "method": {"name": "r²SCAN", "program": "The DFT code and BoltzTraP2 26.3.1", "known_error": "In our tests on 28 metals, its plasma frequencies missed the measured ones by 13% in the median and were mostly too high, most of all in the magnets Fe and FeSn, at 1.7 and 2.6 times the measured."}, "notes": ["BoltzTraP2 interpolated the bands from 598 irreducible k-points. The sums over the Fermi surface are at 300 K, without spin–orbit coupling. The plasma frequency is Drude's, unscreened. All electrons are taken to have one mean free path λ, which isn't calculated. Correlations that make electrons heavier are left out.", "These are the figures of the magnetic order that is given, and can change much with that order."], "caution": "The crystal's structure or ground state is in some doubt; see the notes after the results.", "structure": {"cell": {"a": 3.803, "c": 16.088}, "sites": [["Ca", "1a", 0, 0, 0], ["Ca", "2g", 0, 0, 0.2647], ["Sc", "1b", 0, 0, 0.5], ["Mg", "2h", 0.5, 0.5, 0.1316], ["Mg", "2h", 0.5, 0.5, 0.397]], "relaxed_in": "r²SCAN", "starting_structure": "a calculated one from the Alexandria database"}, "values": {"plasma_frequency_eV": 4.44, "rms_fermi_velocity_1e5_m_per_s": 5.4, "resistivity_times_mean_free_path_1e-16_ohm_m2": 14.3, "lowest_plasma_frequency_eV": 4.28, "highest_plasma_frequency_eV": 4.52, "resistivity_times_mean_free_path_along_best_axis_1e-16_ohm_m2": 14.0, "resistivity_times_mean_free_path_along_worst_axis_1e-16_ohm_m2": 15.1, "spin_polarisation_of_current_percent": -5}, "ground_state": {"method": "r²SCAN", "program": "dft", "energy_above_hull_meV_per_atom": 44, "magnetic_order": "ferromagnetic", "kind_of_order_is_decided_in_this_method": false}, "notes_on_the_results": {"notes": ["The plasma frequency is 4.52 eV in the ab plane and 4.28 along c, with a root mean square of 4.44.", "The resistivity times λ is 14.0 × 10⁻¹⁶ Ω m² in the ab plane and 15.1 along c, with a harmonic mean of 14.3.", "The mean plasma frequency is 3.06 eV for the majority spin and 3.22 eV for the minority spin, which add in squares. In these sums the two spins have 0.35 and 0.40 states per eV and atom, with root-mean-square velocities of 5.43 and 5.37 × 10⁵ m/s. With one relaxation time, the current's spin polarisation is 5%, in favour of the minority spin.", "The remaining notes are on the crystal's structure and ground state.", "The magnetic order is undecided, since the lowest states are too close to rank with confidence. DFT often gives a metal weak moments that the real one lacks, so this one's may not be real."]}, "run_times": {"this_property": ["r²SCAN single point with band energies, 7 runs (8 atoms, 392 k-points, spin-polarised): from 17 s (bands at 44 k-points) to 38 s (bands at 320 k-points) on 16 vCPUs (AMD EPYC), summing to 3.3 min.", "BoltzTraP2, band interpolation and Boltzmann transport, 4 runs (8 atoms, 16 bands): from 6 s (44 irreducible k-points) to 12 s (598 irreducible k-points) on 4 vCPUs (AMD EPYC), summing to 36 s.", "Together these used 55 vCPU-minutes."]}}